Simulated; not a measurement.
{"formula": "BaSO4", "space_group": "Pnma", "property": "effective masses", "method": {"name": "r²SCAN without spin–orbit coupling or phonons, as the bare bands' conductivity masses, averaged over each edge's carriers at 300 K", "program": "The DFT code and BoltzTraP2 26.3.1"}, "notes": ["A carrier's mass is the harmonic mean over directions.", "The distance to the next band is the least at one k-point, among the states within 0.1 eV of the edge.", "Coordinates of k are in the reciprocal axes of the conventional cell.", "The remaining notes are on the crystal's structure and ground state.", "The gap in r²SCAN is typically 20 to 30% too narrow, by our tests."], "caution": "Some of these results are doubtful; see the notes after them.", "values": {"electron_mass_mₑ": 0.51, "electron_masses_by_direction_mₑ": {"along b": 0.47, "along c": 0.53, "along a": 0.53}, "electron_density_of_states_mass_mₑ": 0.5, "effective_density_of_conduction_states_at_300_K_per_cm3": 8.8e+18, "conduction_bottom_at": "Γ", "distance_to_the_next_conduction_band_eV": 0.27, "hole_mass_mₑ": 9.3, "hole_masses_by_direction_mₑ": {"along b": 6.4, "along c": 8.4, "along a": 21}, "hole_density_of_states_mass_mₑ": 12, "effective_density_of_valence_states_at_300_K_per_cm3": 1.1e+21, "valence_top_at": "near k = (0, 0, 0.33)", "distance_to_the_next_valence_band_eV": 0.0}, "structure": {"cell": {"a": 8.906, "b": 5.453, "c": 7.176}, "sites": [["Ba", "4c", 0.1846, 0.25, 0.1577], ["S", "4c", 0.0635, 0.25, 0.6906], ["O", "4c", 0.1852, 0.25, 0.5503], ["O", "4c", 0.4136, 0.25, 0.8942], ["O", "8d", 0.0807, 0.029, 0.8115]], "relaxed_in": "r²SCAN", "starting_structure": "a measured one from the Crystallography Open Database"}, "ground_state": {"method": "r²SCAN", "program": "dft", "energy_above_hull_meV_per_atom": 0, "magnetic_order": "none"}, "notes_on_the_results": {"notes": ["The remaining notes are on the crystal's structure and ground state.", "Learned potentials relaxed some other structures of this formula and put them higher, and DFT didn't calculate them, so one may still be lower."], "on_the_method": {"known_error": "We have no test on bands as narrow as its holes', whose masses depend strongly on the functional, and whose real carriers often hop as small polarons, while in our tests the electrons' masses of 12 semiconductors were 8% off HSE06's."}}, "run_times": {"this_property": ["r²SCAN single point with band energies, 5 runs (24 atoms, 36 k-points): from 5 s (bands at 39 k-points) to 65 s (bands at 320 k-points) on 16 vCPUs (AMD EPYC), summing to 2.3 min.", "r²SCAN single point with band energies (24 atoms, 36 k-points, bands at 9 k-points): 11 s on 4 vCPUs (AMD EPYC).", "BoltzTraP2, band interpolation and Boltzmann transport (24 atoms, 13 bands, 338 irreducible k-points): 15 s on 4 vCPUs (Intel Xeon).", "Together these used 39 vCPU-minutes."]}}